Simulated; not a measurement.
{"formula": "Ca2Rh3Si", "space_group": "P6_3/mmc", "property": "electric field gradients and quadrupole couplings", "method": {"name": "r²SCAN", "program": "dft", "known_error": "In our tests on 74 crystals, 83 quadrupole couplings of various elements lay typically 10% from the measured ones, and within 25% four times in five, though small ones can be far off."}, "notes": ["The gradients are for atoms at rest. Vzz is the tensor's principal value of largest size. A coupling is the size of eQVzz/h, for the isotope's tabulated quadrupole moment Q (Stone, IAEA, INDC(NDS)-0833, 2021)."], "caution": "Some of these results are doubtful; see the notes after them.", "structure": {"cell": {"a": 5.533, "c": 7.737}, "sites": [["Ca", "4f", "1/3", "2/3", 0.0654], ["Rh", "6h", 0.8336, 0.6672, 0.25], ["Si", "2a", 0, 0, 0]], "relaxed_in": "r²SCAN", "starting_structure": "a calculated one from the Alexandria database"}, "values": {"sites": {"Ca": {"Vzz_1e21_V_per_m2": 1.32, "asymmetry": 0.0, "Vzz_axis": "along c (towards a neighbouring Ca)", "isotope": "43Ca", "quadrupole_coupling_size_MHz": 1.3, "highest_NQR_line_MHz": 0.28}, "Rh": {"Vzz_1e21_V_per_m2": -9.6, "asymmetry": 0.74}, "Si": {"Vzz_1e21_V_per_m2": -2.36, "asymmetry": 0.0}}}, "ground_state": {"method": "r²SCAN", "program": "dft", "energy_above_hull_meV_per_atom": 68, "magnetic_order": "none"}, "notes_on_the_results": {"notes": ["At Rh and Si, a coarser mesh of k-points may change the gradient by up to a quarter, or by 0.04 × 10²¹ V/m² where it is small.", "The remaining notes are on the crystal's structure and ground state.", "The crystal lies 68 meV per atom above another structure of this formula, one from OQMD in space group R-3m."]}, "run_times": {"this_property": ["r²SCAN single point with electric field gradients (12 atoms, 1,296 k-points): 13 s on 16 vCPUs (Intel Xeon).", "r²SCAN single point with electric field gradients (12 atoms, 567 k-points): 22 s on 4 vCPUs (Intel Xeon).", "Together these used 4.9 vCPU-minutes."]}}